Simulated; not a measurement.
{"formula": "Rb2Pu2ZrSe6", "space_group": "C2/m", "property": "Bader charges", "method": {"name": "r²SCAN+rVV10, with Bader's analysis of the density", "program": "our DFT code", "known_error": "In our tests on over 100 crystals, our DFT code's and VASP's mean charges of an element differed by 0.01 e in the median, and by about 0.3 e at most, in perchlorates, where our DFT code's match a calculation with all the electrons."}, "notes": ["A Bader charge is not an oxidation state: in a salt it's usually smaller, and in an alloy it also counts how the atoms share the space.", "Our own script averages the atoms' charges, and gives any maximum of the density on a bond between two like atoms of a non-metal or metalloid to those atoms.", "The values leave out spin–orbit coupling.", "The remaining notes are on the crystal's structure and ground state.", "A partly filled 5f shell has several states in r²SCAN, and a calculation can end in one that is up to 0.1 eV per atom above the lowest, with another gap and another ranking of the magnetic orders.", "r²SCAN puts the filled 5f levels of plutonium too high and the empty ones too low, so the real gap may be much wider than r²SCAN's.", "r²SCAN+rVV10 can choose the wrong magnetic order, or give one to a crystal that really has none."], "caution": "The crystal's structure or ground state is in some doubt; see the notes after the results.", "structure": {"cell": {"a": 7.24, "b": 12.308, "c": 8.371, "beta": 107.17}, "sites": [["Rb", "4g", 0, 0.1716, 0], ["Pu", "4h", 0, 0.3332, 0.5], ["Zr", "2c", 0, 0, 0.5], ["Se", "4i", 0.2451, 0, 0.3078], ["Se", "8j", 0.2244, 0.1561, 0.694]], "relaxed_in": "r²SCAN+rVV10", "starting_structure": "a calculated one from the Alexandria database"}, "values": {"mean_charges_e": {"Rb": 0.81, "Pu": 1.73, "Zr": 2.08, "Se": -1.19}, "mean_basin_volumes_Å3": {"Rb": 29.2, "Pu": 21.5, "Zr": 13.8, "Se": 37.7}}, "ground_state": {"method": "r²SCAN+rVV10", "program": "our DFT code", "energy_above_hull_meV_per_atom": 5, "magnetic_order": "ferromagnetic", "kind_of_order_is_decided_in_this_method": false}, "notes_on_the_results": {"notes": ["The basins leave out 4% of the cell, where the density is under 0.001 electrons per bohr³.", "The remaining notes are on the crystal's structure and ground state.", "The ground state's moments on plutonium are the spins alone, without the orbital moments that spin–orbit coupling brings. The real moments on plutonium, and their order, may be quite different, or they may vanish.", "The magnetic order is undecided, since the lowest states are too close to rank with confidence."]}, "run_times": {"this_property": ["Our DFT code, r²SCAN+rVV10 single point with Bader charges (11 atoms, 144 k-points, spin-polarised): 1.9 min on 16 vCPUs (Intel Xeon)."]}}